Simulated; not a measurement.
{"formula": "CaYRhPt", "space_group": "F-43m", "property": "plasma frequency and Fermi velocity", "method": {"name": "r²SCAN", "program": "The DFT code and BoltzTraP2 26.3.1", "known_error": "In our tests on 28 metals, its plasma frequencies missed the measured ones by 13% in the median and were mostly too high, most of all in the magnets Fe and FeSn, at 1.7 and 2.6 times the measured."}, "notes": ["BoltzTraP2 interpolated the bands from 560 irreducible k-points. The sums over the Fermi surface are at 300 K, without spin–orbit coupling. The plasma frequency is Drude's, unscreened. All electrons are taken to have one mean free path λ, which isn't calculated. Correlations that make electrons heavier are left out."], "values": {"plasma_frequency_eV": 3.67, "rms_fermi_velocity_1e5_m_per_s": 5.03, "resistivity_times_mean_free_path_1e-16_ohm_m2": 20.4}, "structure": {"cell": {"a": 6.861}, "sites": [["Ca", "4a", 0, 0, 0], ["Y", "4b", 0.5, 0.5, 0.5], ["Rh", "4c", 0.25, 0.25, 0.25], ["Pt", "4d", 0.75, 0.75, 0.75]], "relaxed_in": "r²SCAN", "starting_structure": "a calculated one from the Alexandria database"}, "ground_state": {"method": "r²SCAN", "program": "dft", "energy_above_hull_meV_per_atom": 82, "magnetic_order": "none"}, "notes_on_the_results": {"notes": ["On their own k-mesh, these sums have 0.41 states per eV and atom at the Fermi level."]}, "run_times": {"this_property": ["r²SCAN single point with band energies, 7 runs (4 atoms, 8×8×8 k-mesh): from 10 s (bands at 45 k-points) to 22 s (bands at 320 k-points) on 4 vCPUs (Intel Xeon), summing to 2.1 min.", "BoltzTraP2, band interpolation and Boltzmann transport, 4 runs (4 atoms): from 7 s (4 bands, 45 irreducible k-points) to 12 s (4 bands, 560 irreducible k-points) on 4 vCPUs (AMD EPYC), summing to 36 s.", "Together these used 11 vCPU-minutes."]}}